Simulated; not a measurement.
{"formula": "ZnTaO3F", "space_group": "P-1", "property": "point defect", "of": {"defect": "F vacancy"}, "method": {"name": "r²SCAN supercell at one k-point, searched from several starting structures in PBEsol, corrected for its size, and set against HSE06's band edges", "program": "VASP 6.6.1, with our DFT code for the band edges and the permittivity, and pydefect 0.10.1 for the correction", "known_error": "Seven anion vacancies' levels were 0.6 eV from measured ones on average; formation energies were 0.5 eV off for Schottky and Frenkel pairs, nearly all in halides, and a like calculation of neutral oxygen vacancies was 0.8 eV off."}, "notes": ["Charges from +1 to −3 were calculated, in a supercell of 72 atoms whose images lie 9.9 Å apart. There, at one mean-value k-point, away from Γ, VASP relaxed 13 defect structures with PBEsol, and then, with r²SCAN, the best at each charge that the defect held. A relaxation stops, often at its first step in the second functional, once it is predicted to gain under 4 meV more in the first or 8 meV in the second, and that gain is counted. One that runs out of steps may have up to 50 meV left. The size correction (after Kumagai and Oba) uses a static permittivity of 8.0 to 17.6 by axis.", "Only the nearest neighbours are listed, so longer bonds may be left out. In such a compound of Ta, HSE06's gap may be too wide as well as too narrow, and the levels' depths err with it. The edges' error also passes into the formation energies of charged states, and of those with a shallow or localised carrier.", "The remaining notes are on the crystal's structure and ground state.", "In a wide-gap oxide of Ti, V, Nb, Ta, Mo or W, the gap in r²SCAN is typically 0 to 15% below the measured edge of absorption, by our tests."], "caution": "Some of these results are doubtful; see the notes after them.", "values": {"host_band_gap_eV": 5.98, "stable_charges": [1, -1], "further_charges_may_be_stable": true, "transition_levels": [{"charges": "+1/-1", "above_valence_band_eV": 4.59, "below_conduction_band_eV": 1.38}], "formation_energy_with_fermi_level_at_valence_band_top_eV": {"+1": -3.1, "0": 1.91, "-1": 6.09}, "formation_energy_with_fermi_level_in_mid_gap_eV": -0.11, "growth_for_these_energies": {"favours_the_defect": "most", "chemical_potentials_from_elements_at_0_K_eV": {"F": -3.89}, "in_equilibrium_with": ["the phases into which the crystal would decompose, in its place", "elemental Zn", "solid ZnF₂ from the Materials Project"]}, "opposite_growth": {"chemical_potentials_from_elements_at_0_K_eV": {"F": -2.77}, "in_equilibrium_with": ["the phases into which the crystal would decompose, in its place", "O₂ gas at 1000 K and 1 bar", "solid ZnF₂ from the Materials Project", "solid ZnTa₂O₆ from the Materials Project", "solid TaO₂F from our own calculations"], "adds_to_formation_energy_eV": 1.11}, "capture_of_a_carrier": {"charge_before": -1, "captures": "hole", "zero_phonon_line_eV": 4.19, "relaxation_energy_eV": 1.39, "mean_phonon_energy_meV": 46, "huang_rhys_factor": 30.5, "classical_barrier_to_nonradiative_capture_eV": 1.4, "emission_peak_if_radiative_eV": 2.79, "emission_width_at_300_K_eV": 0.71}}, "structure": {"cell": {"a": 3.788, "b": 6.655, "c": 6.503, "alpha": 69.05, "beta": 88.51, "gamma": 87.3}, "sites": [["Zn", "2i", 0.1253, 0.3488, 0.2076], ["Ta", "2i", 0.2494, 0.1603, 0.7856], ["O", "2i", 0.212, 0.384, 0.9021], ["O", "2i", 0.2431, 0.3097, 0.4955], ["O", "2i", 0.2504, 0.9191, 0.1417], ["F", "2i", 0.2679, 0.8665, 0.739]], "relaxed_in": "r²SCAN", "starting_structure": "a calculated one from the Open Quantum Materials Database"}, "ground_state": {"method": "r²SCAN", "program": "our DFT code", "energy_above_hull_meV_per_atom": 33, "magnetic_order": "none"}, "notes_on_the_results": {"notes": ["Aligned by the mean electrostatic potential, HSE06's valence-band top lies 0.87 eV below r²SCAN's, and its conduction-band bottom 0.38 eV above r²SCAN's, whose gap is 4.72 eV with the supercell's settings. These values leave out spin–orbit coupling, which narrows the ground state's gap by 0.02 eV. Unless it is said below, a deep level stays put while those edges move, so its depth changes by that edge's shift.", "The level (+1/−1) takes more than one electron at once (negative U), and there the charge 0 lies 0.41 eV higher.", "At a charge of +1, its nearest Zn (at first 2.05 Å away) moves about 0.85 Å outwards, and its nearest Ta (at first 2.08 Å away) moves about 0.2 Å outwards. At a charge of −1, one Zn atom nearby moves 1.0 Å towards the site, and then has 3 O at 2.01 to 2.38 Å. At a charge of −2, with one unpaired electron and 61% of the atoms' spin on one Ta, one Zn atom nearby moves 1.1 Å towards the site, and then has 2 O at 1.94 to 2.06 Å, while one other Zn atom moves 0.7 Å towards the site. At a charge of −3, one Zn atom nearby moves 1.1 Å towards the site, and then has 2 O at 1.96 to 2.19 Å, while one other Zn atom moves 0.8 Å towards the site.", "These energies put the crystal 33 meV per atom above its competing phases of other formulas, so it is taken as level with them, which narrows the chemical potentials' range or fixes them.", "At a charge of −1 the defect can capture a hole from the valence-band top, which frees 4.19 eV. The atoms then move, by 5.2 amu^½ Å in mass-weighted distance, and give 1.39 eV to phonons, so the emission peaks at 2.79 eV. Of that relaxation, 0.36 eV is the correction for the cell's size, mostly for the ions' polarisation beyond it. The motion and its forces are only those within the cell. By the forces that set off that motion, the phonons' mean energy is 46 meV, and so the Huang–Rhys factor is 30. That makes the band 0.59 eV wide at half its height in the cold, and 0.71 eV at 300 K. The two states' parabolas cross 1.4 eV up, which is the classical barrier to capture without light. Any error in HSE06's gap passes into these energies. This capture is at the level (0/−1), 4.19 eV above the valence-band top and 1.79 eV below the conduction-band bottom. That isn't among the levels above, since the state at a charge of 0 misses being stable by 0.41 eV where it comes nearest. In that state, with one unpaired electron and 55% of the atoms' spin on one Zn and one Ta, its nearest Zn (at first 2.05 Å away) moves about 0.6 Å inwards, and its nearest Ta (at first 2.08 Å away) moves by under 0.05 Å on average. Stiff modes rule the phonons' mean energy, so the Huang–Rhys factor is a lower bound. The hole is taken from its band's edge, though by this method it first traps itself in this crystal, by 0.71 eV, which would lower the zero-phonon line by as much. In our tests in GaN, this method's emission peaks were 0.15 to 0.9 eV too low.", "At a charge of −2 or −3 the defect has more electrons than its kind usually holds. The extra electrons may be trapped on the host's atoms beside it, and no run shows whether they would be lower if trapped far away.", "A charge more negative than −1 would be unusual for this defect, and isn't counted. Whether a charge more negative than −1 is stable isn't known, since that turns on an energy that this method can't give.", "These numbers aren't settled, and are only for information. With the Fermi level at the valence-band top, the formation energy came out at 11.51 eV at a charge of −2 and 17.38 eV at −3. Counted from the valence-band top, the runs put the level (−1/−2) at 5.41 eV and the level (−2/−3) at 5.87 eV.", "F₂ and O₂ are taken as no richer than at 1000 K and 1 bar, and all else is at 0 K. With the Fermi level less than 3.10 eV above the valence-band top its energy is below zero, so it would form until it had pushed the Fermi level back."]}, "run_times": {"this_property": ["Our DFT code, r²SCAN single point (12 atoms, 54 k-points): 10 s on 4 vCPUs (AMD EPYC).", "Our DFT code, HSE06 single point with band energies (12 atoms, 45 k-points, bands at 8 k-points): 94 s on 16 vCPUs (AMD EPYC).", "Our DFT code, r²SCAN single point with band energies (12 atoms, 128 k-points, bands at 4 k-points): 14 s on 4 vCPUs (AMD EPYC).", "Our DFT code, r²SCAN DFPT Γ-point phonons, permittivity and Born charges with their ground state (12 atoms, 54 k-points, further k-points of its own for the field's response): 24 s on 16 vCPUs (AMD EPYC).", "pydefect, finite-size charge corrections, 15 runs: 2 to 3 s each on 4 vCPUs, summing to 33 s.", "Its runs, timed or not, include those on the perfect crystal, and any on an element, but not those behind its hull of competing phases."]}}